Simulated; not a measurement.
{"title": "Diffusion of La through CsCl-type RuSi, by Ru vacancies", "series": ["Guests in CsCl-type RuSi, on the Ru site", "La in silicides, on a metal's site"], "method": "Plane-wave PAW DFT in our DFT code, in a neutral periodic cell of the ideal crystal, of fixed size, at 0 K, with no zero-point energy or spin–orbit coupling. The learned potential PET-OMat-S 1.0 proposed starting structures, and gives none of the values. r²SCAN relaxed them with quicker settings: a 2×2×2 k-mesh, a smearing of 0.2 eV, coarser grids, larger cores for a host's late metals, and plane waves that fade out around 390 eV. r²SCAN's energies are single points at those structures, on a 6×6×6 mesh (interpolated from a coarser one) with that cutoff at 450 eV and a search for lower electronic and magnetic states, and are extrapolated from a smearing of 0.1 eV to none. PBEsol, RPBE and optB86b-vdW gave single points on the coarse mesh, with spin only where r²SCAN has moments and with those structures stretched to each one's own lattice, and take r²SCAN's correction for the mesh.", "search": "The potential found 10 forms and tried 92 paths between them. r²SCAN then made 14 relaxations, screened the saddles that could matter by single points, and made 7 climbing-image elastic bands, from bent starts. No saddle's vibrations were calculated. The search allows one vacancy, within 5.3 Å of the guest, and at most one host atom on a wrong site, so it leaves out clusters of vacancies. This is diffusion through the perfect lattice, while in a real film grain boundaries are often much faster.", "definitions": "The migration barrier is the highest saddle of the lowest path found on which the guest can travel without end, over the defect's lowest form. The pair has to travel as a whole, so the vacancy must also get round the guest, or leave it and come back. A binding energy is positive where the two attract. The activation energies are the highest saddle over the lone guest on its site, with and without the cost of making the vacancy, and hold at low temperature while few guests are paired. But where a vacancy costs less than the binding energy, most guests on these sites are paired in equilibrium, so the one with equilibrium vacancies counts from the pair, and equals the migration barrier. Clusters aren't allowed for. A guest that prefers another sort of site has to pay that difference too. A removed host atom goes to a reservoir at either of two limits. Each is where the host meets that pure element (hexagonal close-packed Ru; diamond-cubic Si) or, if that comes first, where the other element's vacancies cost nothing. Each method has its own limits, which are named as in r²SCAN. These are outer bounds, which ignore antisites, the host's other compounds and any that the guest would form. A relaxation volume is by how much the defect would swell a free crystal, and directions are on the conventional cell's three axes.", "known_errors": "Against measurements, the main method's activation energies with equilibrium vacancies, taken at a pure element's chemical potential or midway between the two and not at these records' narrower limits, were 51% off on average (2.25 eV, and at worst 101% too high, for Mo in MoSi₂) for 10 cases in TiC, ZrC, NbC, NiAl, MoSi₂, TiSi₂, CoSi₂ and TiN, and 9 were too high. That misses our mark for the values. The other functionals erred alike. The cell's size and the search's limits explain a part. The rest, which wasn't tested, is probably that real samples are off stoichiometry, and diffuse by clusters of defects or along boundaries. So diffusion in a real film may be many decades faster. The barrier wasn't checked apart from the other terms. In tests, a final mesh 1.6 times as dense moved 9 barriers by 0.01 eV on average (0.4% of their size, and 0.03 eV at most), and 21 vacancies' formation energies by 0.03 eV on average (1.4% of their size, and 0.13 eV at most). Cells of twice the size moved 14 barriers by 0.09 eV on average (3.0% of their size, and 0.39 eV at most), and 12 vacancies' formation energies by 0.07 eV on average (2.3% of their size, and 0.29 eV at most). VASP in our DFT code's place moved 7 barriers by 0.01 eV on average (0.3% of their size, and 0.02 eV at most), and 4 vacancies' formation energies by 0.01 eV on average (0.3% of their size, and 0.02 eV at most). The search can miss a lower path or form. Of 53 routes that a test searched again, twice as hard and with other potentials, 4 ended with a saddle or a resting form over 0.1 eV lower, and 2 with one that much higher, by up to 23% of the barrier. Binding energies are less sure in proportion. The denser mesh moved 7 of them by 0.03 eV on average (9% of their size, and 0.06 eV at most), and the larger cells moved 10 by 0.04 eV (10%, and 0.14 eV at most).", "doubts": ["Some of these results are doubtful; see the notes after them."], "host": {"name": "CsCl-type RuSi", "structure": "CsCl type", "space_group": "Pm-3m (221)", "r²SCAN lattice constants, Å": [2.914, 2.914, 2.914], "r²SCAN bulk modulus, GPa": 279, "supercell": "108 sites, at least 12.36 Å from their images", "formation energy, eV per atom": {"r²SCAN": -0.65, "PBEsol": -0.71, "RPBE": -0.6, "optB86b-vdW": -0.59}, "r²SCAN mean Bader charges, e": {"Ru": -0.78, "Si": 0.78}, "r²SCAN chemical potentials, in eV from the pure elements'": {"Si-rich": {"Ru": -1.3, "Si": 0.0}}}, "values": {"vacancy's formation energy, eV": {"against pure Ru": {"r²SCAN": 1.98, "PBEsol": 2.03, "RPBE": 1.86, "optB86b-vdW": 1.89}, "Ru-rich (where Si vacancies cost nothing)": {"PBEsol": 1.52, "RPBE": 1.13, "optB86b-vdW": 1.31}, "Si-rich": {"r²SCAN": 0.68, "PBEsol": 0.6, "RPBE": 0.66, "optB86b-vdW": 0.71}}, "activation energy with equilibrium vacancies, eV": {"Ru-rich (where Si vacancies cost nothing)": {"r²SCAN": 3.25, "PBEsol": 3.93, "RPBE": 3.16, "optB86b-vdW": 3.48}, "Si-rich": {"r²SCAN": 3.25, "PBEsol": 3.4, "RPBE": 2.97, "optB86b-vdW": 3.07}}, "binding energy of the lowest pair, eV": {"r²SCAN": 1.2, "PBEsol": 0.99, "RPBE": 0.94, "optB86b-vdW": 0.91}, "activation energy at a fixed concentration of vacancies, eV": {"r²SCAN": 2.05, "PBEsol": 2.41, "RPBE": 2.03, "optB86b-vdW": 2.17}, "the path's highest hop that moves the guest": {"in which": "the guest moves 1.49 Å", "its top over the lowest pair, eV": {"r²SCAN": 0.52, "PBEsol": 0.56, "RPBE": 0.52}}, "directions": "That barrier is for travel in all three dimensions."}, "the lowest form, in r²SCAN": {"form": "The guest lies off the sites, 0.71 Å from the nearest. Empty sites: Ru (0.7 Å from the guest), Ru (2.2 Å from the guest).", "guest's nearest atoms' distances, Å": {"Si": [2.57, 2.57, 2.57, 2.57, 2.99, 2.99, 2.99, 2.99], "Ru": [3.09, 3.09, 3.09, 3.09]}, "guest's Bader charge, e": 0.82, "guest's Bader volume, Å³": 17.9, "guest's moment, μB": 0.0, "relaxation volume, Å³": 15.8, "atoms around the guest (x y z from it, Å)": "Si 1.72 1.72 0.85; Si 1.72 -1.72 0.85; Si -1.72 1.72 0.85; Si -1.72 -1.72 0.85; Si 1.45 1.45 -2.18; Si 1.45 -1.46 -2.18; Si -1.46 1.45 -2.18; Si -1.46 -1.46 -2.18; Ru 0.00 3.00 -0.76; Ru 3.00 0.00 -0.76; Ru 0.00 -3.00 -0.76; Ru -3.00 0.00 -0.76"}, "the highest saddle, in r²SCAN": {"on a hop in which": "an atom of Ru moves 2.88 Å", "guest's nearest atoms' distances, Å": {"Si": [2.56, 2.63, 2.68, 2.71, 2.9, 2.92, 2.97, 2.98], "Ru": [2.98, 3.03, 3.05, 3.12, 3.15]}, "guest's Bader charge, e": 0.94, "guest's Bader volume, Å³": 17.0, "guest's moment, μB": 0.0, "relaxation volume, Å³": 25.3, "atoms around the guest (x y z from it, Å)": "Si 1.67 1.63 1.04; Si -1.83 1.65 0.92; Si -1.90 -1.72 0.78; Si 1.40 -1.97 1.22; Si 1.37 1.47 -2.10; Si 1.38 -1.53 -2.07; Si -1.57 1.43 -2.07; Ru 2.91 0.00 -0.64; Si -1.56 -1.52 -2.04; Ru -0.50 -1.50 2.58; Ru -0.13 2.97 -0.64; Ru -0.15 -3.06 -0.59; Ru -3.09 -0.06 -0.60; Si -0.96 0.78 3.14; Ru -0.11 -0.05 -3.46"}, "path": {"about": "Energies here are r²SCAN's with the quicker settings, over form A, which is the lowest with the final ones. These hops can be repeated without end, and each round advances the guest by 2.06 Å along [0 1 -1] on average.", "forms": {"A": {"energy, eV": 0.0, "form": "The guest lies off the sites, 0.71 Å from the nearest. Empty sites: Ru (0.7 Å from the guest), Ru (2.2 Å from the guest)."}, "B": {"energy, eV": 0.55, "form": "The guest is on a site of Ru, 0.36 Å from its centre. Empty or shared sites: Si (2.2 Å from the guest), Ru (4.0 Å from the guest). An atom of Si (2.7 Å from the guest) lies off the sites, 2.3 Å from an atom of Ru."}}, "hops": [{"from": "A", "to": "B", "in which": "an atom of Ru moves 2.88 Å", "top, eV": 3.16}, {"from": "B", "to": "A", "in which": "an atom of Ru moves 2.88 Å", "top, eV": 3.16}, {"from": "A", "to": "A", "in which": "the guest moves 1.49 Å", "top, eV": 0.57}]}, "notes_on_the_results": {"doubts": ["A host atom's hop limits the path, and atoms can take wrong sites well under its top. Cycles with two host atoms on wrong sites weren't tried, so the barrier is an upper bound."]}, "run_times": ["r²SCAN relaxation of the perfect supercell, in our DFT code (108 atoms): 90 s on 16 vCPUs (Intel Xeon).", "r²SCAN single points at the full cutoff, on the fine mesh with a search for lower electronic states, and on the coarse mesh, in our DFT code, 8 runs (107 to 108 atoms): 39 to 54 s each on one H100.", "single points in PBEsol, RPBE, optB86b-vdW, in our DFT code, 4 runs (107 to 108 atoms): 10 to 26 s each on one H100.", "relaxations of a reference crystal or molecule in each functional, in our DFT code, 8 runs (2 to 8 atoms): 6 to 47 s each on 8 vCPUs (AMD EPYC).", "a search for forms and paths with the learned potential PET-OMat-S 1.0, which only proposes structures (107 atoms): 1,588 s on 8 vCPUs (AMD EPYC).", "a stretch of the search for the lowest path, which is many r²SCAN relaxations and elastic bands, in our DFT code (107 atoms): 152 s on one H100.", "a search for single sites' forms with the learned potential PET-OMat-S 1.0, which only proposes structures, 2 runs (107 to 108 atoms): 56 to 286 s each on 4 vCPUs (AMD EPYC, Intel Xeon).", "r²SCAN relaxations of one site, in our DFT code, 2 runs (107 to 108 atoms): 37 to 110 s each on 8 vCPUs (AMD EPYC, AMD EPYC 9755)."]}